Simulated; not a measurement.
{"formula": "Mg6CrO8", "space_group": "Fm-3m", "property": "magnetic ordering temperature, exchange couplings and magnons", "method": {"name": "r²SCAN+U (U = 1 eV on Cr) fit to collinear orders' energies, with a classical Monte Carlo", "program": "The DFT code and UppASD 6.0.2", "known_error": "On oxides and fluorides with a U it was mostly too low, and came within a quarter of the measured ordering temperature for 7 of 9 in our first test but only 1 of 11 in a second, where it gave 0.1 to 2 times the measured one, and it was far too high for a ferromagnetic iodide."}, "notes": ["These values belong to the calculated collinear order, which may well not be the real one, and another order would have others.", "The couplings are from the energies of collinear orders, with the relaxed crystal held. 10 runs were made, in cells of up to 60 atoms. The k-meshes have 108 to 242 points.", "The Curie–Weiss temperature is much rougher than an ordering temperature, and can have the wrong sign where couplings compete.", "A coupling's neighbours are the number of such pairs that an atom of its first site has, on average.", "With the same couplings, quantum spins S would have mean-field and Curie–Weiss temperatures (S + 1)/S times as large as these classical ones.", "With a U the couplings and magnons may still be too strong. Classical spins order too low, which can hide that in the temperature.", "The remaining notes are on the crystal's structure and ground state.", "r²SCAN+U can choose the wrong magnetic order, or give one to a crystal that really has none."], "caution": "The crystal's structure or ground state is in some doubt; see the notes after the results.", "values": {"curie_temperature_K": 3.5, "mean_field_temperature_K": 5.9, "curie_weiss_temperature_K": 5.9, "model_keeps_the_order": true, "magnon_bandwidth_meV": 4.1, "spin_wave_stiffness_meV_Å2": 3.8, "exchange_stiffness_pJ_per_m": 0.02, "mean_spins_with_what_they_induce_μB": {"Cr": 2.0}, "chief_couplings": [{"pair": "Cr–Cr", "distance_Å": 5.92, "neighbours": 6, "J_meV": 0.34}, {"pair": "Cr–Cr", "distance_Å": 5.92, "neighbours": 6, "J_meV": -0.09}, {"pair": "Cr–Cr", "distance_Å": 8.38, "neighbours": 6, "J_meV": 0.0}]}, "structure": {"cell": {"a": 8.378}, "sites": [["Mg", "24d", 0, 0.25, 0.25], ["Cr", "4a", 0, 0, 0], ["O", "8c", 0.25, 0.25, 0.25], ["O", "24e", 0.2294, 0, 0]], "relaxed_in": "r²SCAN+U (U = 1 eV on Cr)", "starting_structure": "a calculated one from the Alexandria database"}, "ground_state": {"method": "r²SCAN+U", "program": "dft", "energy_above_hull_meV_per_atom": 26, "magnetic_order": "ferromagnetic", "kind_of_order_is_decided_in_this_method": false}, "notes_on_the_results": {"notes": ["They are fitted to E = −Σ J e·e over pairs of unit vectors, so a positive J favours parallel spins. There are 3 couplings, out to 8.4 Å, which take in those of longer bonds. The fit misses the energies by 0.00 meV per spin, where those energies span 2.1 meV per spin. Its orbitals' filling has less symmetry than its atoms, so pairs that only the atoms' symmetry relates have couplings of their own, and the spins' order is given its best orientation to the orbitals. The model keeps that filling at every temperature.", "All of one atom's couplings add up to: Cr +1.52 meV.", "In the model this order is stable against every small turn, so no spiral, canting or other order lies lower.", "The magnons are from linear spin-wave theory without anisotropy. Their stiffness is the geometric mean of three principal values that run from 1.5 to 24 meV Å².", "The remaining notes are on the crystal's structure and ground state.", "The magnetic order is undecided, since the lowest states are too close to rank with confidence.", "The gap depends on the order: in r²SCAN+U and on the same k-points, another state, with opposed spins and no net moment, has a gap that is 0.12 eV wider.", "In our tests on oxides of tetravalent or pentavalent Cr, so narrow a gap in r²SCAN with a U was typically a quarter of HSE06's. So it may be several times too narrow, though the only one that we could set against measurement was too wide."]}, "run_times": {"this_property": ["r²SCAN+U single point, 10 runs (spin-polarised): from 32 s (30 atoms, 242 k-points) to 3.8 min (45 atoms, 144 k-points) on 16 vCPUs (Intel Xeon), summing to 14 min.", "UppASD, classical Heisenberg Monte Carlo temperature scan with the model's ground state and spin waves (1 spin and 9 couplings per cell, supercells of some thousands of spins): 24 s on 16 vCPUs (AMD EPYC).", "Together these used 3.8 vCPU-hours."]}}